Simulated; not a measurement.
{"material": "perovskite SrTiO₃ with 1 Zr for Ti in 4 formula units, as a (110) film at +2% biaxial strain", "wanted": "its permittivity, soft modes and gap, as a capacitor's dielectric", "series": ["perovskite SrTiO₃ with 1 Zr for Ti in 4 formula units, as a (hkl) film at +2% biaxial strain: the film's plane changes", "perovskite SrTiO₃ with 1 Zr for Ti in 4 formula units, as a (110) film under biaxial strain: the strain changes", "perovskite SrTiO₃ with 1 M for Ti in 4 formula units, as a (110) film at +2% biaxial strain: M changes"], "method": "Plane-wave PAW DFT in VASP 6.6.1 (a patched build, r10), at 0 K and without spin, in a neutral periodic cell, Sr₄Ti₃ZrO₁₂. It has a cutoff of 600 eV, mostly the GW potentials, a correction for Pulay stress, and 16 k-points, moved a quarter of a step off Γ. The learned potential PET-MAD searched for distortions from 33 shaken starts, and PBEsol relaxed its lowest 3 minima and went on from the lowest. Each functional relaxed the atoms and the lattice itself, and went on downhill wherever a vibration at Γ was unstable, alone or with a strain, whose stiffness was taken from the learned potential. So only distortions with this cell's period were tried. The film is a bulk cell with no surfaces, which can stretch and shear out of its plane. Its strain is counted from the stress-free cell's lattice in the same functional, made cubic at its own volume, and is positive in tension. Force constants are by central differences: along all 57 directions in PBEsol, and along the soft and polar ones (17 in r²SCAN+rVV10 and 18 in the LDA) in the others, with PBEsol's between the rest. Optical permittivities and Born charges are by perturbation theory, which VASP doesn't have for meta-GGAs. So each permittivity that is labelled r²SCAN+rVV10 has that functional's structure and forces, but PBEsol's optical part and Born charges on that structure. For fields of 1 MV/cm, the atoms are relaxed at fixed strain under the field's forces on their zero-field Born charges, with the symmetry that the field leaves. Gaps are on a finer mesh through Γ. A hybrid's is for the r²SCAN+rVV10 structure, as PBEsol's gap there plus the hybrid's change from it on a coarse mesh. The dielectric-dependent hybrid is PBE0 with its share of exact exchange set to 1 over PBEsol's mean optical permittivity there.", "definitions": "Permittivities are relative and at fixed strain, for one domain with classical ions at 0 K, and have no part from moving walls, hopping defects or carriers. a, b and c are the conventional axes of the ideal perovskite structure, as this cell deforms them. Where it shears them, values along a, b and c are along the three perpendicular directions that lie nearest to them. A mean is a third of the trace. A numerical range is for every force constant being 0.1 eV/Å² stiffer or softer, and a permittivity is given as over a value where a direction that carries a dipole is too flat to resolve. The permittivity between two fields is the change in electric displacement over the change in field, each applied to the relaxed cell. An axis's soft mode is the lowest transverse vibration that gives at least a tenth of the ions' permittivity along it, or else the one that gives most. Where several give about a tenth, a slight change in the forces can change which that is. Even with no strain, a film's plane can split equal vibrations, and so their share. A negative frequency is an imaginary one. A polar distortion is one that allows a polarisation which the ions on their ideal sites wouldn't, and may be only a dopant's off-centring. Shifts are from the nearest ideal sites, less the anions' mean shift. Their polarisation has no part from the electrons, and includes that of the atoms that move around a dopant or vacancy, which isn't ferroelectricity. Space groups hold within 0.012 Å, and coordinations are Hoppe's effective ones. A cell's framework is the bonds of the cations on Ti's sites, up to 1.3 times each one's mean length. The cell counts as its phase while it keeps most of the ideal framework's bonds, gains few others, and keeps roughly its shape, so it may be tilted, distorted, or rebuilt around a dopant.", "known_errors": ["Against measurements, where the first method is judged by marks that were set beforehand. In these checks alone, a cell with any polar distortion counts as having a 1/ε of 0, since none of the measured crystals is ferroelectric.", "1/ε of titanates and KTaO₃ at room temperature, in r²SCAN+rVV10, PBEsol and the LDA: 5 values are off by a mean 46%, 61% and 32%, or with signs −43%, −61% and −12% (mark 20%). That misses. Scored again afterwards, with each polar cell's own permittivity: 5 values are off by a mean 36%, 42% and 32%, or with signs −33%, −41% and −12%.", "1/ε of rutile, titanates and BaZrO₃ under 50 K, in r²SCAN+rVV10, PBEsol and the LDA: 6 values are off by a mean 32%, 49% and 31%, or with signs −27%, −49% and −2.7% (mark 20%). That misses.", "1/ε between undoped oxides or their axes, in r²SCAN+rVV10, PBEsol and the LDA: 20 changes are off by 23%, 24% and 26% of their mean size (mark 50%); the sign is right in 20, 20 and 20 of 20 (mark 80%). That passes. Scored again afterwards, with each polar cell's own permittivity: 20 changes are off by 24%, 26% and 26% of their mean size; the sign is right in 20, 19 and 20 of 20.", "1/ε with doping or alloying, in rutile, perovskites and MgO, where Al in rutile has only a sign, in r²SCAN+rVV10, PBEsol and the LDA: 7 changes are off by 132%, 122% and 136% of their mean size (mark 50%); the sign is right in 8, 5 and 7 of 10 (mark 80%). That misses. Scored again afterwards, with each polar cell's own permittivity: 7 changes are off by 62%, 72% and 63% of their mean size; the sign is right in 8, 6 and 7 of 10.", "Whether a crystal, alloy or strained film is ferroelectric when cold, in r²SCAN+rVV10, PBEsol and the LDA: it's right in 17, 15 and 17 of 19 (mark 80%). That passes.", "Anatase's soft mode under strain, with no measurement on strained rutile, in r²SCAN+rVV10, PBEsol and the LDA: 3 changes are off by 113%, 121% and 62% of their mean size (mark 50%); the sign is right in 3, 3 and 3 of 3 (mark 100%). That misses.", "SrTiO₃'s permittivity between ±1 MV/cm at room temperature, from a fit that is probably extrapolated, and which of two directions in rutile a field lowers more, in r²SCAN+rVV10, PBEsol and the LDA: 1 value is off by 39%, 54% and 17%, or with signs 39%, 54% and 17% (mark 30%); the sign is right in 1, 1 and 1 of 1 (mark 100%). That misses.", "Undoped oxides' soft modes at room temperature, in r²SCAN+rVV10, PBEsol and the LDA: 11 values are off by a mean 17%, 27% and 15%, or with signs −14%, −27% and −9% (mark 15%). That misses.", "Lattice constants from rutile to RuO₂, IrO₂ and SnO₂, in r²SCAN+rVV10, PBEsol and the LDA: 6 changes are off by 10%, 17% and 16% of their mean size (mark 20%); the sign is right in 6, 6 and 6 of 6 (mark 100%). That passes.", "Undoped oxides' lattice constants at room temperature, in r²SCAN+rVV10, PBEsol and the LDA: 12 values are off by a mean 0.2%, 0.3% and 1.2%, or with signs −0.2%, −0.3% and −1.2% (mark 0.5%). That passes.", "Undoped oxides' optical permittivity, which for the first method is PBEsol's on its structure, in r²SCAN+rVV10, PBEsol and the LDA: 7 values are off by a mean 15%, 16% and 15%, or with signs 15%, 16% and 15% (mark 10%). That misses.", "Undoped oxides' gaps, mostly optical ones, in HSE06, the dielectric-dependent hybrid, r²SCAN+rVV10, PBEsol and the LDA: 18 values are off by a mean 8%, 6%, 29%, 42% and 40%, or with signs −2.6%, 3.0%, −29%, −42% and −40% (mark 10%); 11 changes are off by 38%, 20%, 38%, 48% and 43% of their mean size (mark 50%); the sign is right in 10, 11, 10, 9 and 10 of 11 (mark 80%). That passes.", "Undoped SrTiO₃ is slightly ferroelectric here in r²SCAN+rVV10 and PBEsol, but not in the LDA, so a change that undoes this can raise its permittivity. The real crystal isn't polar even when cold, because of its ions' quantum motion, which is left out here.", "A ferroelectric cell's permittivity is that of one frozen domain. So a dopant or strain that makes it more polar can lower it here, and yet raise it at room temperature, by bringing the Curie point nearer. No such permittivity has a check against measurements.", "A finer k-mesh moved a soft mode's force constant by up to 0.1 eV/Å² in rutile, anatase and SrTiO₃, which is about 3% of a permittivity of 100, and 30% of one of 1,000. Equivalent axes can differ by as much. Four cases were repeated whole on finer meshes, which moved their gaps by under 1%.", "In the first 63 repeats in Quantum ESPRESSO, with other potentials, PBEsol's 1/ε differed by a median 3%. Soft crystals differed more: KTaO₃'s permittivity was about 330 here and 2,500 there, and BaO's 109 and 75.", "A doped cell is one arrangement, and not an average over them. So the arrangement, and the cell's shape, can decide the sign of a change, and of a trend with the share.", "The learned potential slightly favours polar forms. Of the first 135 cells that were searched again from another seed, two ended lower, by 1 and 4 meV per formula unit. "], "doubts": ["Some of these results are doubtful; see the notes after them."], "static_permittivity_normal_to_the_film": {"r²SCAN+rVV10": 74.7, "PBEsol": 84.2}, "static_permittivity_along_a_b_c": {"r²SCAN+rVV10": [83.6, 69.8, 46.3], "PBEsol": [103, 73.1, 50.1]}, "mean_static_permittivity": {"r²SCAN+rVV10": 66.6, "PBEsol": 75.5}, "principal_static_permittivities": {"r²SCAN+rVV10": [44.6, 69.5, 85.6], "PBEsol": [49.2, 72.5, 105]}, "optical_permittivity_along_a_b_c": {"PBEsol on the r²SCAN+rVV10 structure": [5.53, 5.54, 5.37], "PBEsol": [5.51, 5.52, 5.34]}, "normal to the film": {"static_permittivity's_numerical_range": {"r²SCAN+rVV10": [70.2, 92.2], "PBEsol": [75.5, "no upper bound"]}, "permittivity_between_fields_of_±1_MV_per_cm": {"r²SCAN+rVV10": 143, "PBEsol": 155}, "polarisation_gained_in_each_field_uC_per_cm2": {"r²SCAN+rVV10": [18.5, 6.72], "PBEsol": [20.33, 6.96]}, "energy_stored_in_each_field_J_per_cm3": {"r²SCAN+rVV10": [9.03, 3.44], "PBEsol": [7.88, 3.45]}}, "its_share_of_the_ions'_permittivity": {"r²SCAN+rVV10": [0.22, 0.31], "PBEsol": [0.37, 0.11, 0.1]}, "the_cell's_lowest_and_highest_optical_vibration_per_cm": {"PBEsol": [38, 794]}, "gap_eV": {"r²SCAN+rVV10": 2.8, "PBEsol": 2.46, "HSE06": 3.95, "dielectric-dependent hybrid": 4.07}, "dielectric-dependent_hybrid's_share_of_exact_exchange": 0.182, "space_group": {"r²SCAN+rVV10": "P1, with a polar distortion", "PBEsol": "P1, with a polar distortion", "LDA": "P1, with a polar distortion"}, "a_b_c_A": {"r²SCAN+rVV10": [3.963, 3.966, 4.032], "PBEsol": [3.953, 3.961, 4.026]}, "angles_deg": {"r²SCAN+rVV10": [90.1, 90.1, 92.0], "PBEsol": [90.1, 90.1, 92.0]}, "volume_per_formula_unit_A3": {"r²SCAN+rVV10": 63.33, "PBEsol": 63.0}, "mean_polar_shift_of_Ti_along_a_b_c_A": {"r²SCAN+rVV10": [-0.062, 0.068, 0.106], "PBEsol": [-0.065, 0.074, 0.112]}, "polarisation_of_the_ions'_shifts_by_formal_charges_uC_per_cm2": {"r²SCAN+rVV10": 16.6, "PBEsol": 18.2}, "mean_angle_at_the_anions_that_join_octahedra_deg": {"r²SCAN+rVV10": 167.2, "PBEsol": 165.9}, "as_a_film": {"normal_along_a_b_c": [0.71, 0.71, 0.0], "mean_stress_in_the_plane_GPa": {"r²SCAN+rVV10": 5.2, "PBEsol": 4.9}, "energy_over_the_stress-free_cell_meV_per_formula_unit": {"r²SCAN+rVV10": 39.5, "PBEsol": 37.0}}, "what_explains_them_in_r²SCAN+rVV10": {"by_element": {"Sr": {"mean_bond_A": 2.756, "shortest_bond_A": 2.546, "coordination": 10.5, "largest_shift_A": 0.15, "mean_PBEsol_born_charge_along_a_b_c_e": [2.5, 2.52, 2.59]}, "Zr": {"mean_bond_A": 2.084, "shortest_bond_A": 2.066, "coordination": 6.0, "largest_shift_A": 0.05, "mean_PBEsol_born_charge_along_a_b_c_e": [6.53, 6.45, 6.43]}, "Ti": {"mean_bond_A": 1.948, "shortest_bond_A": 1.844, "coordination": 5.4, "largest_shift_A": 0.17, "mean_PBEsol_born_charge_along_a_b_c_e": [6.39, 6.44, 5.9]}, "O": {"largest_shift_A": 0.38, "mean_PBEsol_born_charge_along_a_b_c_e": [-2.98, -2.99, -2.88]}}, "framework's_bonds": {"ideal": 24, "lost": 0, "new": 0}, "valence_edge": {"over_the_mean_potential_at_the_oxygen_cores_eV": 121.99, "elements'_shares": {"O": 0.98}}, "conduction_edge": {"over_the_mean_potential_at_the_oxygen_cores_eV": 124.8, "elements'_shares": {"Ti": 0.9, "O": 0.08}}}, "changes": {"from": "perovskite SrTiO₃ with 1 Zr for Ti in 4 formula units, as a (110) film at 0% biaxial strain", "1000 over the static permittivity normal to the film": {"r²SCAN+rVV10": 1.3, "PBEsol": -1.1, "methods_agree_on_the_sign": "no"}, "1000 over the mean static permittivity": {"r²SCAN+rVV10": 2.6, "PBEsol": -0.3, "methods_agree_on_the_sign": "too close to tell"}, "the permittivity between fields of ±1 MV/cm normal to the film": {"r²SCAN+rVV10": -82.0, "PBEsol": -94.0, "methods_agree_on_the_sign": "yes"}, "the gap, in eV": {"r²SCAN+rVV10": 0.09, "PBEsol": 0.07, "HSE06": 0.1, "dielectric-dependent hybrid": 0.13, "methods_agree_on_the_sign": "too close to tell"}}, "a_further_search": "A search three times as long as the first, from another seed, ended no more than 0.5 meV per formula unit lower in PBEsol.", "r²SCAN+rVV10_structure": {"cell_A": [[3.893, 3.898, -0.012], [4.032, -4.032, 0.0], [0.0, 0.0, -8.064]], "fractional_positions": {"Sr": "0.9991 0.9920 0.4875; 0.0049 0.9929 0.0014; 0.4993 0.4999 0.4875; 0.5016 0.4897 0.0069", "Zr": "0.9995 0.4987 0.7493", "Ti": "0.0005 0.4833 0.2506; 0.4998 0.9976 0.7345; 0.5006 0.9859 0.2369", "O": "0.0094 0.5300 0.4930; 0.9908 0.4818 0.0110; 0.2119 0.1993 0.7461; 0.4932 0.9792 0.5042; 0.2599 0.2680 0.2604; 0.5082 0.0284 0.0103; 0.2992 0.7199 0.7706; 0.2416 0.7685 0.2380; 0.6961 0.2861 0.7384; 0.7850 0.8026 0.7586; 0.7602 0.2485 0.2692; 0.7391 0.7479 0.2456"}}, "notes_on_the_results": {"doubts": ["In PBEsol a vibration that carries a dipole is so soft that the static permittivity normal to the film is uncertain by more than 20%.", "The dopants have one of several orientations to the film, the same at every strain. In the stress-free cell, PBEsol's permittivity is 104 normal to this plane, and 77.7 to 114 over the planes that are equivalent without dopants or distortions.", "In PBEsol and the LDA a field of 1 MV/cm seems to switch the cell to another polarisation or form, which may even lie slightly lower, so the permittivity between the fields includes that jump, and may not be reversible.", "In r²SCAN+rVV10 a field of 1 MV/cm polarises it over 50% more than its static permittivity would, so it's probably driven into or near another form, and may not come back.", "In r²SCAN+rVV10, PBEsol and the LDA the cell is polar, so its permittivity may be a frozen ferroelectric's, and far from that at room temperature."]}, "run_times": ["a search with the learned potential PET-MAD, 3 runs (20 atoms): 127 to 146 s each on 16 vCPUs (AMD EPYC).", "PBEsol relaxation in VASP, 12 runs (20 atoms): 199 to 1,094 s each on 16 vCPUs (AMD EPYC, Intel Xeon).", "PBEsol forces on displaced atoms in VASP, 14 runs (20 atoms): 739 to 1,348 s each on 16 vCPUs (AMD EPYC, Intel Xeon).", "r²SCAN+rVV10 relaxation in VASP, 3 runs (20 atoms): 583 to 1,253 s each on 16 vCPUs (AMD EPYC, Intel Xeon).", "PBEsol permittivity and Born charges by perturbation theory in VASP, 3 runs (20 atoms): 627 to 682 s each on 16 vCPUs (AMD EPYC).", "r²SCAN+rVV10 forces on displaced atoms in VASP, 17 runs (20 atoms): 500 to 953 s each on 16 vCPUs (AMD EPYC, Intel Xeon).", "r²SCAN+rVV10 relaxation under constant forces in VASP, 6 runs (20 atoms): 588 to 1,414 s each on 16 vCPUs (AMD EPYC, Intel Xeon).", "r²SCAN+rVV10 levels on a fine mesh in VASP (20 atoms): 381 s on 16 vCPUs (Intel Xeon).", "PBEsol relaxation under constant forces in VASP, 2 runs (20 atoms): 316 to 806 s each on 16 vCPUs (AMD EPYC).", "PBEsol levels on a fine mesh in VASP, 3 runs (20 atoms): 223 to 244 s each on 16 vCPUs (AMD EPYC).", "LDA relaxation in VASP, 2 runs (20 atoms): 235 to 567 s each on 16 vCPUs (AMD EPYC, Intel Xeon).", "LDA forces on displaced atoms in VASP, 7 runs (20 atoms): 160 to 721 s each on 16 vCPUs (AMD EPYC).", "LDA permittivity and Born charges by perturbation theory in VASP (20 atoms): 546 s on 16 vCPUs (AMD EPYC).", "LDA relaxation under constant forces in VASP, 2 runs (20 atoms): 483 to 520 s each on 16 vCPUs (AMD EPYC, Intel Xeon).", "LDA levels on a fine mesh in VASP (20 atoms): 204 s on 16 vCPUs (AMD EPYC).", "HSE06 single point in VASP, 2 runs (20 atoms): 401 to 494 s each on 32 vCPUs (AMD EPYC).", "dielectric-dependent hybrid single point in VASP (20 atoms): 472 s on 32 vCPUs (AMD EPYC)."]}